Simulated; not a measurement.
{"formula": "NaCu2AmF8", "space_group": "I422", "property": "magnetic ground state among collinear orders", "method": {"name": "r²SCAN+U (U = 3 eV on Cu)", "program": "dft", "known_error": "It can choose the wrong order, or give one to a crystal that really has none, and on three antiferromagnets of divalent Cu in our tests, r²SCAN with a U made the strongest coupling 1.3 to 1.9 times the measured one."}, "notes": ["The moments are spins alone, and a site's is that within a sphere whose radius is about 0.4 of its atom's shortest bond.", "The values with spin–orbit coupling rest on a further run, with no atom moved and the spins started along c. All the others leave it out.", "Nearly all the compounds of Am from which the hull is built are copies of like elements' compounds, so a missing competing phase is likelier than usual.", "A partly filled 5f shell has several states in r²SCAN, and a calculation can end in one that is up to 0.1 eV per atom above the lowest, with another gap and another ranking of the magnetic orders. In our tests against measurement, r²SCAN bound trivalent americium too weakly, by about 0.8 eV for each Am atom, and tetravalent by 0.4. So it can make americium divalent where it really isn't.", "The moments on americium are the spins alone, without the orbital moment. In trivalent americium, the usual kind, the orbital moment cancels the spin, so americium may really have no moment.", "r²SCAN puts the filled 5f levels of americium too high and the empty ones too low, so the real gap may be much wider than r²SCAN's, as it was by 1.5 to 2 eV in our tests of three dioxides.", "The ground state's two gaps alone don't show whether spin–orbit coupling has inverted the bands.", "With spin–orbit coupling a gap in r²SCAN+U is usually too narrow, unless the bands are inverted, so it needn't be nearer the real one than the gap without."], "caution": "Some of these results are doubtful; see the notes after them.", "values": {"magnetic_order": "ferrimagnetic", "kind_of_order_is_decided_in_this_method": true, "net_moment_μB_per_formula_unit": 4.0, "magnetisation_T": 0.3, "site_moments_μB": {"Cu": -0.78, "Am": 5.44, "F": -0.05}, "with_spin_orbit": {"sizes_of_spin_moments_μB": {"Cu": 0.76, "Am": 5.25}, "net_spin_moment_μB_per_formula_unit": 3.85}, "without_it_on_the_same_k_points": {"sizes_of_spin_moments_μB": {"Cu": 0.78, "Am": 5.44}, "net_spin_moment_μB_per_formula_unit": 4.0}, "list_of_orders": [{"order": "the ground state's order (spins opposed in all of the Am–Cu pairs at 3.77 Å, none of the Cu–Cu pairs at 3.83 Å and none at 5.24 Å)", "energy_meV_per_magnetic_atom": -12.5}, {"order": "spins opposed in 3/4 of the Am–Cu pairs at 3.77 Å, half of the Cu–Cu pairs at 3.83 Å and half at 5.24 Å", "energy_meV_per_magnetic_atom": -9.8}, {"order": "spins opposed in half of the Am–Cu pairs at 3.77 Å, none of the Cu–Cu pairs at 3.83 Å and all at 5.24 Å", "energy_meV_per_magnetic_atom": -7.0}, {"order": "parallel spins", "energy_meV_per_magnetic_atom": 0}]}, "structure": {"cell": {"a": 5.42, "c": 10.466}, "sites": [["Na", "2a", 0, 0, 0], ["Cu", "4d", 0, 0.5, 0.25], ["Am", "2b", 0, 0, 0.5], ["F", "16k", 0.1766, 0.3171, 0.6245]], "relaxed_in": "r²SCAN+U (U = 3 eV on Cu)", "starting_structure": "a calculated one, made by putting other elements into a structure from the Materials Project or the Crystallography Open Database, with its cell estimated from like compounds, by learned potentials and a fit to DFT's volumes"}, "ground_state": {"method": "r²SCAN+U", "program": "dft", "energy_above_hull_meV_per_atom": 0}, "notes_on_the_results": {"notes": ["By their coarse meshes of k-points, the list's energies can be several meV off.", "Spins are opposed in all of the Am–Cu pairs at 3.77 Å and in none of the Cu–Cu pairs at 3.83 Å.", "This is the lowest state found from nine collinear starts. The list's distances and energies, per Cu or Am atom, are from rougher runs with fewer k-points, on the structure relaxed from parallel spins. With the two compared states relaxed and with the full k-points, this state lies 13.4 meV per Cu or Am atom below parallel spins. The list leaves out further states, from −7.0 up.", "The electrons with a U may settle in several states, and this is the lowest that a search found in this cell."]}}